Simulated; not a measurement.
{"formula": "Ca2Au6Ge", "space_group": "P-3m1", "property": "relaxed structure and formation energy", "method": {"name": "r²SCAN", "program": "dft", "known_error": "On alloys and other crystals with few anions or none in our tests, it missed measured formation enthalpies by 0.05 eV per atom and volumes by 1.5% on average. Its competing phases and elements may have used any of our builds. Put on one zero, their energies agreed within 0.13 meV per atom in nine of ten, but about one magnetic run in fifty ended in another state."}, "notes": ["A learned potential took the relaxation's first steps, and DFT finished it. No distortion of lower symmetry was looked for, except any that an order of spins or orbitals brings, so the crystal may be unstable against one.", "The values with spin–orbit coupling rest on a further run, with no atom moved. All the others leave it out.", "The hull is built from a list of measured and predicted phases of these elements, in the same method. Most of those were relaxed by a learned potential and then loosely by DFT, which in a few left the potential's cell as it was.", "In our tests the cohesive energies of 22 transition metals missed by 0.4 eV per atom on average, and a compound carries its elements' errors in proportion.", "The states at the Fermi level are averaged over about 0.1 eV.", "The formation energy is relative to fcc Ca, fcc Au and diamond Ge.", "Our list of phases has no other structure of this formula, so none was compared."], "structure": {"cell": {"a": 6.187, "c": 5.564}, "sites": [["Ca", "2d", "1/3", "2/3", 0.1738], ["Au", "6i", 0.1819, 0.8181, 0.6891], ["Ge", "1a", 0, 0, 0]], "relaxed_in": "r²SCAN", "before_relaxation": {"source": "a calculated one from the Alexandria database", "space_group": "P-3m1", "cell": {"a": 6.27, "c": 5.603}, "sites": [["Ca", "2d", "1/3", "2/3", 0.1767], ["Au", "6i", 0.1821, 0.8179, 0.6906], ["Ge", "1a", 0, 0, 0]]}}, "values": {"formation_energy_eV_per_atom": -0.54, "energy_above_hull_meV_per_atom": 32, "cohesive_energy_eV_per_atom": 3.72, "band_gap_eV": 0.0, "states_at_fermi_level_per_eV_per_atom": 0.32, "unenhanced_sommerfeld_coefficient_mJ_per_K2_per_mol_of_atoms": 0.76, "density_g_per_cm3": 12.01, "volume_Å3_per_atom": 20.49, "magnetic_order": "none", "formation_energy_with_spin_orbit_eV_per_atom": -0.537, "band_gap_with_spin_orbit_eV": 0.0, "states_at_fermi_level_with_spin_orbit_per_eV_per_atom": 0.34, "dimensions_of_bonding": 3, "is_polar": false, "nearest_neighbours_Å": {"Au–Ge": 2.61, "Ca–Au": 3.15}, "neighbours": {"Ca": "12 Au (3 at 3.15, 6 at 3.19 and 3 at 3.29 Å)", "Au": "1 Ge at 2.61 Å, 4 Au (2 at 2.81 and 2 at 2.87 Å) and 4 Ca (1 at 3.15, 2 at 3.19 and 1 at 3.29 Å)", "Ge": "6 Au at 2.61 Å [octahedron, angles 81 to 99°]"}, "shortest_distances_of_other_pairs_Å": {"Ca–Ge": 3.7}, "lowest_mixture_of_other_formulas": [{"formula": "Ca3Au9Ge2", "space_group": "Pnnm", "share_of_atoms": 0.667, "formation_energy_eV_per_atom": -0.557, "structure_is_from": "the Materials Project"}, {"formula": "Ca2Au7", "space_group": "Cmcm", "share_of_atoms": 0.286, "formation_energy_eV_per_atom": -0.571, "structure_is_by_analogy": true}, {"formula": "CaAuGe", "space_group": "Pnma", "share_of_atoms": 0.048, "formation_energy_eV_per_atom": -0.788, "structure_is_from": "the Materials Project"}], "energy_above_that_mixture_meV_per_atom": 32}, "notes_on_the_results": {"notes": ["The relaxed crystal is itself among the listed phases, one from Alexandria.", "No lower state came from starting with parallel spins."]}, "run_times": {"relaxation_and_ground_state": ["The learned potential PET-MAD, first guess at the structure, which DFT may not use (9 atoms): 13 s on 4 vCPUs (AMD EPYC).", "r²SCAN single point, 5 runs (9 atoms): from 7 s (180 k-points, light settings) to 27 s (576 k-points) on 4 vCPUs (AMD EPYC), summing to 79 s.", "r²SCAN relaxation (9 atoms, 243 k-points, 5 steps): 7 s on 16 vCPUs (AMD EPYC).", "r²SCAN single point with band energies (9 atoms, 336 k-points, bands at 142 k-points): 12 s on 16 vCPUs (AMD EPYC).", "r²SCAN single point with density of states (9 atoms, 150 k-points, 1,200-point k-mesh for the density of states): 11 s on 16 vCPUs (AMD EPYC).", "r²SCAN+SOC single point with density of states (9 atoms, 150 k-points, 1,200-point k-mesh for the density of states): 28 s on 16 vCPUs (AMD EPYC).", "Together these used 22 vCPU-minutes."]}}